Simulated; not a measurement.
{"formula": "Ba3Fe2TiO9", "space_group": "P6_3mc", "property": "dielectric response", "method": {"name": "r²SCAN+U (U = 2.5 eV on Fe and 1.4 eV on Ti) finite displacements for the vibrations and the Born charges, by forces and Berry phases, and HSE06 perturbation theory for the electronic permittivity, at 0 K, in its magnetic order", "program": "dft", "known_error": "In our tests of this method on magnetic insulators in which HSE06 gave a value, most of them with a U, the electronic permittivity was typically 5% from the measured one (12 crystals, whose mean errors reached 10%), and the static one typically 7% (15, many measured at room temperature, whose mean errors reached 21%)."}, "notes": ["Perturbation theory here doesn't take r²SCAN with spin, so the electronic permittivity is HSE06's, on the same structure.", "The indices and the reflectance, at normal incidence, hold well below the gap and above the vibrations, and the polarisability is by Clausius and Mossotti's relation. A single permittivity is a mean over directions, and the single index and the reflectance follow from the mean electronic permittivity. The principal indices are listed lowest first, and the birefringence is their spread.", "Tensors have x along a and y in the plane of a and b, and a Born tensor is that of the atom at its site's listed position, with a row for each direction of the field. An element's sites are numbered in the structure's order.", "The listed frequencies are harmonic, at Γ and transverse, with each degenerate set given once. Stability away from Γ wasn't calculated.", "The static permittivity is for a cell that keeps its shape, so it leaves out any part from a piezoelectric strain.", "The remaining notes are on the crystal's structure and ground state.", "In our tests on oxides, the gap in r²SCAN with a U missed measured ones by 0.5 eV on average, and was about as often too wide as too narrow.", "r²SCAN+U can choose the wrong magnetic order, or give one to a crystal that really has none."], "caution": "Some of these results are doubtful; see the notes after them.", "values": {"static_permittivity": 30.8, "electronic_permittivity": 6.23, "ionic_permittivity": 24.6, "refractive_index": 2.5, "principal_refractive_indices": [2.477, 2.477, 2.535], "birefringence": 0.058, "reflectance_below_the_gap": 0.183, "electronic_polarisability_Å3_per_formula_unit": 29.7, "static_permittivity_tensor": [[28.8, 0, 0], [0, 28.8, 0], [0, 0, 34.9]], "electronic_permittivity_tensor": [[6.14, 0, 0], [0, 6.14, 0], [0, 0, 6.43]], "born_charges_e": [{"site": "Ba1", "mean": 2.76, "tensor": [[2.92, 0, 0], [0, 2.92, 0], [0, 0, 2.43]]}, {"site": "Ba2", "mean": 2.73, "tensor": [[3.08, 0, 0], [0, 3.08, 0], [0, 0, 2.03]]}, {"site": "Ba3", "mean": 3.11, "tensor": [[2.93, 0, 0], [0, 2.93, 0], [0, 0, 3.47]]}, {"site": "Fe1", "mean": 5.47, "tensor": [[5.67, 0, 0], [0, 5.67, 0], [0, 0, 5.06]]}, {"site": "Fe2", "mean": 3.89, "tensor": [[3.68, 0, 0], [0, 3.68, 0], [0, 0, 4.31]]}, {"site": "Ti", "mean": 5.2, "tensor": [[3.86, 0, 0], [0, 3.86, 0], [0, 0, 7.9]]}, {"site": "O1", "mean": -3.04, "tensor": [[-3.41, 0.9, -1.11], [0.9, -2.37, 0.64], [-1.72, 0.99, -3.34]]}, {"site": "O2", "mean": -2.32, "tensor": [[-3.09, 0.93, 1.07], [0.93, -2.01, -0.62], [0.56, -0.32, -1.88]]}, {"site": "O3", "mean": -2.35, "tensor": [[-2.28, 0.59, 0.59], [0.59, -1.6, -0.34], [0.35, -0.2, -3.18]]}], "infrared_active_frequencies_cm-1": [101, 105, 113, 117, 145, 158, 160, 209, 231, 231, 275, 318, 335, 351, 358, 379, 415, 433, 437, 473, 484, 533, 543, 605, 729], "permittivity_that_each_adds": [0.34, 0.14, 0.17, 0.18, 1.29, 3.64, 0.26, 8.74, 5.81, 0.07, 0.35, 0.13, 1.29, 0.0, 0.01, 0.0, 0.03, 0.14, 0.1, 0.3, 0.24, 1.17, 0.02, 0.01, 0.13], "other_optical_frequencies_cm-1": [66, 72, 93, 104, 122, 126, 160, 163, 172, 187, 194, 199, 207, 210, 215, 233, 268, 274, 301, 316, 350, 370, 380, 403, 421, 435, 443, 487, 527, 539, 578, 609, 767], "highest_polar_longitudinal_frequency_cm-1": 775}, "structure": {"cell": {"a": 5.699, "c": 13.914}, "sites": [["Ba", "2a", 0, 0, 0], ["Ba", "2b", "1/3", "2/3", 0.1519], ["Ba", "2b", "1/3", "2/3", 0.8338], ["Fe", "2a", 0, 0, 0.247], ["Fe", "2b", "1/3", "2/3", 0.5906], ["Ti", "2b", "1/3", "2/3", 0.3972], ["O", "6c", 0.1672, 0.8328, 0.3314], ["O", "6c", 0.1723, 0.8277, 0.6662], ["O", "6c", 0.48, 0.52, 0.5038]], "relaxed_in": "r²SCAN+U (U = 2.5 eV on Fe and 1.4 eV on Ti)", "starting_structure": "a calculated one from the Materials Project"}, "ground_state": {"method": "r²SCAN+U", "program": "dft", "energy_above_hull_meV_per_atom": 10, "magnetic_order": "antiferromagnetic"}, "notes_on_the_results": {"notes": ["Of the 24.6 that the ions add to the mean permittivity, 8.74 comes from the vibration at 209 cm⁻¹ (kinetic energy 59% Fe and 37% O), 5.81 from that at 231 cm⁻¹ (60% Fe and 33% O) and 3.64 from that at 158 cm⁻¹ (41% Ba, 34% O and 22% Fe). The lowest vibration that adds 0.1 or more is at 101 cm⁻¹ (94% Ba), and adds 0.34. The polar vibrations' mean frequency, weighted by what each adds and taken over inverse squares, is 198 cm⁻¹.", "The lowest optical vibration's kinetic energy is 61% Ba, 21% Fe and 12% O, and the highest one's 92% O.", "Where the gap without exact exchange is narrow or closed, as it is here, HSE06's electronic permittivity can be far off.", "For comparison, the crystal was relaxed again and calculated wholly in PBEsol, with a U of 3.5 eV on Fe. Its volume there is 2.2% smaller. Its gap on the k-mesh is then 0.98 eV. That gives a mean electronic permittivity of 8.18 and a static one of 35.3, with the lowest vibration at 62 cm⁻¹. That relaxation, and any run in PBEsol with phonons or Berry phases, count in this record's times, but not in its values."]}, "run_times": {"this_property": ["r²SCAN+U finite-difference Γ-point phonons with their ground state (30 atoms, 108 k-points, spin-polarised): 18 min on 16 vCPUs (AMD EPYC).", "r²SCAN+U single point with Berry-phase polarisation, 25 runs (30 atoms, 147 k-points, spin-polarised): 38 s to 2.5 min each on 16 vCPUs, summing to 31 min.", "HSE06 single point (30 atoms, 32 k-points, spin-polarised): 99 s on 16 vCPUs (AMD EPYC).", "HSE06 DFPT permittivity and Born charges with their ground state (30 atoms, 32 k-points, further k-points of its own for the field's response, spin-polarised): 27 min on 32 vCPUs (Intel Xeon).", "PBEsol+U single point (30 atoms, 32 k-points, spin-polarised): 31 s on 4 vCPUs (AMD EPYC).", "PBEsol+U single point (30 atoms, 147 k-points, spin-polarised): 28 s on 16 vCPUs (AMD EPYC).", "PBEsol+U relaxation (30 atoms, 75 k-points, spin-polarised, 7 steps): 44 s on 16 vCPUs (AMD EPYC).", "PBEsol+U single point with band energies, 2 runs (30 atoms, 147 k-points, spin-polarised): 31 s (bands at 18 k-points) and 47 s (bands at 59 k-points) on 16 vCPUs (AMD EPYC).", "PBEsol+U DFPT Γ-point phonons, permittivity and Born charges with their ground state (30 atoms, 108 k-points, further k-points of its own for the field's response, spin-polarised): 16 min on 16 vCPUs (Intel Xeon).", "Together these used 33 vCPU-hours."]}}